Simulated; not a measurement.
{"formula": "Nb2Ru5Ge", "space_group": "Pbam", "property": "Bader charges", "method": {"name": "r²SCAN, with Bader's analysis of the density", "program": "our DFT code", "known_error": "In our tests on over 100 crystals, our DFT code's and VASP's mean charges of an element differed by 0.01 e in the median, and by about 0.3 e at most, in perchlorates, where our DFT code's match a calculation with all the electrons."}, "notes": ["Sites are numbered by element in the order of the structure's list, and are given only where an element's atoms differ by 0.05 e or more.", "A Bader charge is not an oxidation state: in a salt it's usually smaller, and in an alloy it also counts how the atoms share the space.", "Our own script averages the atoms' charges, and gives any maximum of the density on a bond between two like atoms of a non-metal or metalloid to those atoms.", "Electrons between the atoms, as in an electride, count as an atom's unless the density has a maximum there."], "structure": {"cell": {"a": 5.393, "b": 10.615, "c": 4.058}, "sites": [["Nb", "4g", 0.1732, 0.1402, 0], ["Ru", "2b", 0, 0, 0.5], ["Ru", "4g", 0.1854, 0.3908, 0], ["Ru", "4h", 0.0793, 0.75, 0.5], ["Ge", "2d", 0, 0.5, 0.5]], "relaxed_in": "r²SCAN", "starting_structure": "a calculated one from the Alexandria database"}, "values": {"mean_charges_e": {"Nb": 1.36, "Ru": -0.55, "Ge": 0.04}, "charges_of_unlike_sites_e": {"Ru1": -0.53, "Ru2": -0.61, "Ru3": -0.51}, "mean_basin_volumes_Å3": {"Nb": 12.0, "Ru": 15.8, "Ge": 13.3}}, "ground_state": {"method": "r²SCAN", "program": "our DFT code", "energy_above_hull_meV_per_atom": 0, "magnetic_order": "none"}, "run_times": {"this_property": ["Our DFT code, r²SCAN single point with Bader charges (16 atoms, 378 k-points): 21 s on 16 vCPUs (AMD EPYC)."]}}